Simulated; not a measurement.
{"molecule": "SiMe2(NMe2)2", "what": "The cross section and rate for the ionisation of bis(dimethylamino)dimethylsilane by electrons, with its polarisability, in the gas", "formula": "C6H18N2Si", "ligands": {"Me": "methyl", "NMe2": "dimethylamido"}, "about": "Each species is calculated as one molecule in vacuum, in its lowest form found. Molecules are chosen to fill series, and some have never been made.", "series": ["The ions of Si(NMe2)2X2, in the gas", "The ions of SiMe2X2, in the gas", "The ions of SiMeₙ(NMe2)2, in the gas", "The ions of SiMe₄₋ₙ(NMe2)ₙ, in the gas", "The ions of SiMe2(NMe2)ₙ, in the gas"], "method": {"structure": "The lowest form found of the neutral, a singlet, from starts that the learned potential OrbMol-v2 proposed. It was relaxed in ωB97X-D3(BJ), in PySCF.", "cross_section": "The binary-encounter-Bethe (BEB) model of Kim and Rudd (Phys. Rev. A 50, 3954), a formula with no fitted constant, on the binding and kinetic energies of Hartree–Fock orbitals from PySCF 2.15.1. Those are in def2-TZVP. The level with the largest share (66%) of the orbital that ωB97X-D3(BJ)'s ion lacks is moved to ωB97M-V's vertical ionisation energy, as is any that lies above that, and the others keep Hartree–Fock's energies, which are often too deep. The rates depend strongly on those levels, so they're rougher than the peak. It's the total over all the ions that a collision gives, but leaves out excitation followed by autoionisation. Orbitals of like energies are listed together. Atoms beyond Ne have that basis uncontracted, and SBKJC core potentials, after Huo and Kim (Chem. Phys. Lett. 319, 576). Ionisation from those cores is left out.", "on_G₀W₀'s_levels": "The same sum, on ωB97X-D3(BJ)'s orbitals in that basis, with their binding energies from PySCF's G₀W₀ (density-fitted, by analytic continuation), and with no level moved. Each estimates a band of the photoelectron spectrum, without spin–orbit coupling, though beyond about 20 eV a real band often breaks up into satellites. Levels that DFT puts deeper than 40 eV only keep DFT's energies, and are marked so. A level's make-up is Löwdin's, in the free atoms' orbitals.", "dipole_and_polarisability": "ωB97M-V without its VV10 term, in PySCF, with all electrons in x2c-TZVPPall and diffuse functions. The polarisability is the electronic part alone, from the dipole in small static fields."}, "checks_against_measurements": ["On 13 measured peak cross sections of main-group molecules (etchants, CO2 and halides of Si, Ga, Ge and Sn), BEB on Hartree–Fock's levels is off by a mean of 1.54 Å² (20.6%), and it misses the limits that were set beforehand (20% in values, 50% in their differences, and 85% of those with the right sign). Its mean signed error is -9.8%, and its largest is 3.71 Å². Its differences between related molecules are 38% off, and 10 of the 11 that are clearly not zero have the right sign. On those 13, BEB on G₀W₀'s levels is off by 22.7%, and misses the limits too. On 7 more (alcohols, oxides of nitrogen and C2H2), which are too few to judge, the two are off by 12.5% and 20.6%, or 16.1% and 19.5% with a rough value for SiMe4.", "The rates, and the cross sections away from the peak, aren't checked.", "On 240 measured photoelectron bands up to 20 eV, of 50 small closed-shell molecules with no metal (matched in order), G₀W₀ is off by a mean of 0.24 eV (1.6%) and at most 1.0 eV, which passes the limit of 3% that was set beforehand. On 58 measured first bands of closed shells, many with heavy atoms, G₀W₀ is off by a mean of 0.15 eV (1.3%) and at most 0.5 eV, which passes the limit of 3% that was set beforehand. Radicals' aren't checked.", "On 16 measured polarisabilities (of hydrides, halides, three metallocenes and OsO4), ωB97M-V is off by a mean of 0.31 Å³ (3.6%), which passes the limit of 6% that was set beforehand, as do its trends. It had no case like this one, so this counts as unchecked."], "vertical_ionisation_energy_eV": {"ωB97M-V": 7.98, "PBE0-D3(BJ)": 7.57, "r²SCAN-D4": 7.3, "B2GP-PLYP-D3(BJ)": 7.97, "CCSD(T)": 8.07}, "Hartree–Fock_orbitals_[binding_eV,kinetic_eV,electrons]": [[9.2, 41.8, 2, "moved to the ionisation energy"], [9.4, 41.3, 2], [11.8, 29.2, 2], [12.5, 34.1, 2], [13.0, 37.7, 2], [13.7, 32.8, 4], [14.4, 27.3, 8], [14.8, 25.7, 4], [15.4, 23.6, 2], [16.1, 32.7, 4], [16.7, 27.1, 4], [17.4, 27.7, 2], [18.5, 30.1, 2], [22.5, 38.8, 2], [23.1, 36.0, 2], [24.8, 33.8, 2], [25.7, 34.2, 6], [32.3, 46.1, 4], [305.4, 435.9, 12], [422.3, 601.8, 4]], "BEB_cross_section_Å²": {"8 eV": 0.00438, "10 eV": 0.468, "12 eV": 1.12, "15 eV": 2.84, "20 eV": 8.09, "30 eV": 16.1, "50 eV": 22.8, "70 eV": 24.3, "100 eV": 23.6, "200 eV": 18.7, "500 eV": 10.9, "1000 eV": 6.61}, "its_peak": {"eV": 74, "Å²": 24.3}, "BEB_rate_coefficient_for_Maxwellian_electrons_m³_per_s": {"kT = 2 eV": {"value": 6.8e-16, "with_the_methods'_highest_and_lowest_ionisation_energies": [6.5e-16, 9.1e-16]}, "kT = 3 eV": {"value": 4.8e-15, "with_the_methods'_highest_and_lowest_ionisation_energies": [4.7e-15, 5.6e-15]}, "kT = 5 eV": {"value": 3e-14, "with_the_methods'_highest_and_lowest_ionisation_energies": [3e-14, 3.3e-14]}, "kT = 10 eV": {"value": 1.6e-13, "with_the_methods'_highest_and_lowest_ionisation_energies": [1.6e-13, 1.7e-13]}}, "on_G₀W₀'s_levels": {"G₀W₀_levels_[binding_eV,kinetic_eV,electrons,make-up]": [[8.3, 42.6, 4, "68% N 2p"], [11.0, 29.6, 2, "63% C 2p"], [11.6, 35.1, 2, "45% C 2p, 23% N 2p"], [12.1, 38.9, 2, "38% N 2p, 29% C 2p"], [12.9, 33.1, 4, "54% C 2p, 35% H 1s"], [13.6, 28.0, 8, "58% C 2p, 36% H 1s"], [14.0, 26.2, 4, "58% C 2p, 36% H 1s"], [14.5, 23.8, 2, "60% C 2p, 28% H 1s"], [15.0, 32.9, 4, "50% C 2p, 24% N 2p"], [15.4, 27.8, 4, "50% C 2p, 22% H 1s"], [16.0, 27.9, 2, "45% C 2p, 26% N 2p"], [16.9, 30.8, 2, "37% C 2p, 28% N 2p"], [20.1, 40.0, 2, "32% H 1s, 23% C 2s"], [20.5, 36.6, 2, "29% H 1s, 26% C 2s"], [21.9, 34.8, 2, "52% C 2s, 38% H 1s"], [22.7, 35.0, 6, "47% C 2s, 31% H 1s"], [27.4, 46.6, 4, "44% N 2s, 24% C 2s"], [279.5, 435.5, 12, "99% C 1s", "DFT's"], [391.3, 601.4, 4, "100% N 1s", "DFT's"]], "BEB_cross_section_Å²": {"10 eV": 0.577, "12 eV": 1.39, "15 eV": 3.9, "20 eV": 10.1, "30 eV": 19.0, "50 eV": 26.0, "70 eV": 27.3, "100 eV": 26.4, "200 eV": 20.7, "500 eV": 12.0, "1000 eV": 7.22}, "its_peak": {"eV": 72, "Å²": 27.3}, "BEB_rate_coefficient_for_Maxwellian_electrons_m³_per_s": {"kT = 2 eV": 8.5e-16, "kT = 3 eV": 6.1e-15, "kT = 5 eV": 3.7e-14, "kT = 10 eV": 1.9e-13}, "agreement": "Its first level, at 8.26 eV, is 4% above ωB97M-V's vertical ionisation energy. Its peak is 12% above that on Hartree–Fock's levels, and its rate at kT = 3 eV is 27% above theirs."}, "in_ωB97M-V": {"dipole_moment_D": 0.04, "mean_polarisability_Å³": 17.6}, "atoms_in_ωB97X-D3(BJ)_Å": "Si 0.000 0.000 0.000; C 1.847 0.135 0.285; H 2.151 1.168 0.516; H 2.370 -0.168 -0.637; H 2.203 -0.519 1.096; C -0.422 -1.799 -0.306; H -0.192 -2.377 0.605; H -1.493 -1.938 -0.527; H 0.159 -2.241 -1.131; C -0.232 0.712 2.707; N -0.803 0.658 1.379; C -2.247 0.784 1.371; H 0.864 0.654 2.665; H -0.591 -0.113 3.356; H -0.497 1.661 3.210; H -2.622 0.761 0.337; H -2.562 1.744 1.822; H -2.743 -0.028 1.939; C -0.699 0.379 -2.693; N -0.543 0.915 -1.359; C -0.446 2.361 -1.332; H -1.602 0.793 -3.180; H 0.164 0.616 -3.349; H -0.810 -0.714 -2.666; H -1.351 2.826 -1.766; H -0.354 2.712 -0.293; H 0.426 2.735 -1.904", "run_times": ["ωB97X-D3(BJ) relaxations of a neutral species, with its vibrations, and its single points in four functionals and with spin–orbit coupling, and its ions at that structure, its Hartree–Fock orbitals and its dipole in small fields, in PySCF (27 atoms): 1,864 s on 8 vCPUs (AMD EPYC).", "ωB97X-D3(BJ) single points of a neutral and its cation, with the neutral's Hartree–Fock orbitals and G0W0 levels, in PySCF (27 atoms): 261 s on 8 vCPUs (AMD EPYC)."]}